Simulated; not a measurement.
{"property": "core-level binding energies and their shifts (XPS)", "surface": "hydroxylated monoclinic HfO₂(-111), with 2.3 terminal OH, 2.3 bridging OH and 2.3 H₂O per nm²", "species": "EtSH (ethanethiol), adsorbed whole. Its S is bonded to 1 Hf of the surface.", "structure_from": "r²SCAN+rVV10 in our DFT code relaxed it, after a search with a learned potential. It's the lowest structure found in which the adsorbate stays whole, and its reactions, which may lead lower, weren't searched for. In that functional it lies at -0.97 eV from the clean slab and the free adsorbate.", "series": ["Core levels after adsorption of ethyl compounds, EtX, on hydroxylated monoclinic HfO₂(-111), with 2.3 terminal OH, 2.3 bridging OH and 2.3 H₂O per nm², changing the head group X", "Core levels after adsorption of EtSH on monoclinic HfO₂(-111), changing how the surface is ended"], "slab": "The slab was cut from the bulk crystal, with 3 trilayers, of which the lowest is held. Water was partly split on it, at places that were sought with the learned potential PET-MAD and ranked in r²SCAN+rVV10. Its back has the same ending, which is held too. Here its cell has 30 H, 84 O, 36 Hf, 2 C and S in all, on 1.31 nm², which makes 0.76 of the added species per nm².", "definition": "A binding energy is the energy that takes one electron out of that atom's core shell, with the other electrons relaxed and the nuclei held, as in the main line of an X-ray photoelectron spectrum (XPS). It counts from the clean face's vacuum level, with the substrate's own lines held where they are on the clean face, as spectra are aligned in practice. A measured spectrum counts from the sample's Fermi level, and so lies several eV lower, so it's the distances between the lines here, the substrate's included, that compare with one. A shift is this line less the other, so that a positive one is a higher binding energy. Its initial-state part is the change in the depth of the shell's Kohn–Sham level without a hole, and its final-state part is the rest, which is negative where the hole is better screened. Satellites, multiplets and vibrations are left out.", "method": "Plane-wave PAW DFT in VASP 6.6.1, in r²SCAN, HSE06 and PBEsol, all on that one structure, with a cutoff of 450 eV, real-space projectors, Gaussian smearing of 0.05 eV, the Γ point, and the Coulomb kernel cut off across the vacuum. The PAW files are H, O, Hf_sv_GW, C and S_GW. Each energy is the difference of two self-consistent total energies, with and without the hole (ΔSCF). The hole is spherical and has no spin, and the rest of the core is frozen. The runs have no spin. The electron leaves the slab. Our own classical correction turns the thin slab, with a hole in every cell, into a thick solid with one hole. It treats the hole as a charge in a layered dielectric (after Komsa and Pasquarello, Phys. Rev. Lett. 110, 095505, 2013), whose permittivity is the slab's own answer to a field in r²SCAN. With a hole the bands' fillings are held, with few or no empty bands, so VASP's warnings of too few bands and of their order are expected. The energy is minimised until a step gains under 3 meV, or for at most 16 steps (twice, if those still gain over 30), in PBEsol from the ground state's orbitals, and then in each other functional from the last one's. That aims at the state which grows out of the ground state, though where the hole pulls an empty level down, electrons can drift into it. Charges are Bader's, from critic2, and count the hole's own. They're only a rough guide to a shift, since a hole makes its atom's basin swell, and the border between two atoms of one element moves easily. So a species' gain of Bader electrons overstates what the hole draws from the slab, most of all where its atom is bonded to the surface. A bond here is a distance within about 0.4 Å of the sum of two covalent radii.", "scale": "The calculation gives only differences, so each functional is made to match one measured line of each element, which no shift depends on: S 2p3/2 at 170.2 eV in H2S gas (as given by Jolly, 1980); C 1s at 290.84 eV in CH4 gas (as given by Wang and Chong, 2025); Hf 4f7/2 at 14.2 eV from the Fermi level in hafnium (as given by the X-Ray Data Booklet), with HSE06 made to match r²SCAN on HfCl4 gas instead; O 1s at 539.9 eV in H2O gas (as given by Ozaki et al., 2016). ", "known_errors": "Our lab check was on OH, water and small molecules on oxides, half of them on TiO₂. r²SCAN missed 14 measured shifts between two lines of one element in one sample by 0.30 eV on average, or 11% of their mean size (HSE06 by 0.31 eV and PBEsol by 0.29 eV), and by 1.1 at most, and had the right sign in 14 of the 14 of 0.2 eV or more. It missed 4 distances between lines of unlike elements by 0.34 eV on average, or 0.16% (HSE06 by 0.26 eV and PBEsol by 0.53 eV), and by 0.5 at most. That met our own marks. It had no case like this one, with such a species on this sort of substrate, so these values' errors may be larger. A transition metal's own line in a compound is less sure: r²SCAN missed 6 measured shifts of Ti, Cr, Fe and Co between gases by 0.45 eV on average, or 18% (HSE06 by 0.30 eV). The scale of Hf is set in a metallic crystal, and carries over to other materials less well. On such scales r²SCAN's binding energies of gases were off from measurements by -0.1 to +0.1 eV for Sn, -1.2 to -0.3 eV for Ti, -1.1 to -0.3 eV for Cr, +0.3 to +0.4 eV for Fe and +0.2 to +0.9 eV for Co (at most 0.3%), and no other element was tested. A distance between such a line and another element's has that error too, and shifts between like compounds should be surer. On the molecules by which we chose the PAW files, r²SCAN's shifts differed on average from those of all-electron PySCF, whose whole core relaxes, by 0.29 eV for S (6%; 6 molecules; 0.05 eV in the final-state part alone), 0.05 eV for C (1%; 10 molecules; 0.03 eV in the final-state part alone), 0.04 eV for Hf (2%; 3 molecules; 0.25 eV in the final-state part alone) and 0.03 eV for O (2%; 8 molecules; 0.05 eV in the final-state part alone). In tests on a few insulators and semiconductors, a line moved by 0.03 eV on average and 0.16 at most with the holes twice as far apart, at the same coverage (21 holes, in PBEsol); by 0.03 eV on average and 0.10 at most with a thicker slab (9 holes, in PBEsol); by 0.01 eV on average and 0.08 at most with a finer k-mesh (15 holes, in PBEsol); by 0.03 eV on average and 0.13 at most with a cutoff of 600 eV and exact projectors (9 holes, in r²SCAN). Between our thin slabs of one compound, the distance of the substrate's own lines from each other varies by up to about 0.4 eV (0.7 in SrTiO₃). No shift of a surface species from a free molecule was checked against measurements, and such a one also has the error of the face's vacuum level. The lines are for this coverage, and include the field of the species in the other cells. In three PBEsol tests outside metals, a quarter of the coverage moved a line by 0.14 to 0.37 eV, or 14 to 27% of the species' change to the vacuum level. A line also depends on its structure: bonds 0.02 Å shorter moved one molecule's Hf 4f by 0.22 eV.", "substrate": {"about": "Its own lines are of a hole on one atom near the clean slab's middle, which is only 5 Å under its outermost atoms, moved by their initial-state shifts to the mean of that element's atoms there.", "binding_energy_eV": {"Hf 4f7/2": {"r²SCAN": 20.85, "HSE06": 20.83, "PBEsol": 20.5}, "O 1s": {"r²SCAN": 534.74, "HSE06": 534.72, "PBEsol": 534.89}}, "standard_deviation_of_those_atoms'_levels_in_r²SCAN_eV": {"Hf": 0.04, "O": 0.27}, "electronic_permittivity_in_the_slab's_middle_in_r²SCAN": 4.5, "change_of_the_vacuum_level_from_the_clean_face's_in_r²SCAN_eV": -0.35}, "lines": [{"line": "S 2p3/2", "atom": "S1", "which_is": "S in EtSH, bonded to H and C, and to Hf of the surface", "atoms_like_it_with_itself": 1, "bond_lengths_ang": {"H": [1.35], "C": [1.83], "surface Hf": [2.87]}, "height_over_the_clean_face's_outermost_heavy_atom_ang": 0.9, "binding_energy_eV": {"r²SCAN": 168.71, "HSE06": 168.77, "PBEsol": 168.67}, "shifts": [{"from": "free EtSH's S bonded to H and C", "eV": {"r²SCAN": -0.46, "HSE06": -0.42, "PBEsol": -0.54}, "initial-state_part_in_r²SCAN_eV": 1.08, "final-state_part_in_r²SCAN_eV": -1.54}], "in_r²SCAN": {"bader_charge_without_and_with_the_hole_e": [-0.09, -0.09], "species'_gain_of_bader_electrons_with_the_hole": 0.18, "correction_for_the_hole's_images_already_included_eV": 2.74}}, {"line": "C 1s", "atom": "C2", "which_is": "C in EtSH, bonded to 2 H, C and S", "atoms_like_it_with_itself": 1, "bond_lengths_ang": {"H": [1.09, 1.09], "C": [1.51], "S": [1.83]}, "height_over_the_clean_face's_outermost_heavy_atom_ang": 1.5, "binding_energy_eV": {"r²SCAN": 290.58, "HSE06": 290.64, "PBEsol": 290.54}, "shifts": [{"from": "free EtSH's C bonded to 2 H, C and S", "eV": {"r²SCAN": -0.96, "HSE06": -0.91, "PBEsol": -1.04}, "initial-state_part_in_r²SCAN_eV": 0.32, "final-state_part_in_r²SCAN_eV": -1.28}], "in_r²SCAN": {"bader_charge_without_and_with_the_hole_e": [-0.09, -1.08], "species'_gain_of_bader_electrons_with_the_hole": 0.15, "correction_for_the_hole's_images_already_included_eV": 2.83}}, {"line": "C 1s", "atom": "C3", "which_is": "C in EtSH, bonded to 3 H and C", "atoms_like_it_with_itself": 1, "bond_lengths_ang": {"H": [1.09, 1.09, 1.09], "C": [1.51]}, "height_over_the_clean_face's_outermost_heavy_atom_ang": 1.5, "binding_energy_eV": {"r²SCAN": 290.12, "HSE06": 290.15, "PBEsol": 290.06}, "shifts": [{"from": "free EtSH's C bonded to 3 H and C", "eV": {"r²SCAN": -0.78, "HSE06": -0.76, "PBEsol": -0.86}, "initial-state_part_in_r²SCAN_eV": 0.41, "final-state_part_in_r²SCAN_eV": -1.19}], "in_r²SCAN": {"bader_charge_without_and_with_the_hole_e": [0.01, -1.12], "species'_gain_of_bader_electrons_with_the_hole": 0.11, "correction_for_the_hole's_images_already_included_eV": 2.85}}, {"line": "Hf 4f7/2", "atom": "Hf4", "which_is": "surface Hf bonded to 6 O, and to S of the species", "atoms_like_it_with_itself": 1, "bond_lengths_ang": {"O": [2.04, 2.05, 2.13, 2.16, 2.2, 2.21], "species S": [2.87]}, "height_over_the_clean_face's_outermost_heavy_atom_ang": -2.0, "binding_energy_eV": {"r²SCAN": 21.04, "HSE06": 21.04, "PBEsol": 20.68}, "shifts": [{"from": "the substrate's own line", "eV": {"r²SCAN": 0.19, "HSE06": 0.22, "PBEsol": 0.18}, "initial-state_part_in_r²SCAN_eV": 0.16, "final-state_part_in_r²SCAN_eV": 0.03}], "in_r²SCAN": {"bader_charge_without_and_with_the_hole_e": [2.63, 2.74], "correction_for_the_hole's_images_already_included_eV": 2.4}}], "agreement_of_the_functionals": {"shifts_whose_sign_they_agree_on": 4, "shifts_whose_sign_they_disagree_on": 0, "their_mean_span": "0.10 eV, or 16% of the shifts' mean size"}, "clean_face's_top_atoms'_binding_energies_in_r²SCAN_eV": ["Hf bonded to 6 O, 2.1 Å deep: 21.13", "Hf bonded to 7 O, 2.6 Å deep: 21.05"], "structure": {"about": "In Å, with z along the outward normal. The atoms with lines are numbered, and the rest of the species and the slab's nearest atoms follow.", "cell_ang": [[11.87, 0.0, 0.0], [-4.945, 11.033, 0.0], [0.0, 0.0, 24.0]], "atoms": ["S1 0.00 0.00 0.00", "C2 -1.09 1.32 0.65", "C3 -2.52 0.83 0.65", "Hf4 0.14 -0.11 -2.86", "H -3.18 1.61 1.03", "H -2.83 0.60 -0.37", "H -2.65 -0.07 1.26", "H -0.96 2.19 0.00", "H -0.74 1.55 1.66", "H 1.16 0.69 0.03", "O 1.17 -0.98 -4.39", "O 1.42 1.47 -3.11", "O -1.60 -0.07 -4.08", "O -0.80 -2.03 -2.59", "H -4.98 0.46 -0.75", "O -0.97 1.74 -2.44", "O 1.91 -1.00 -1.88", "H 2.45 -0.31 -1.46", "H 1.83 2.77 -0.87", "H -4.51 -1.03 -0.85", "O 1.01 3.36 -0.89", "O 3.09 1.77 -1.18", "H -2.38 -1.99 -0.67", "O -3.18 -1.97 -1.21", "O -5.32 -0.44 -0.88", "O -3.79 2.73 -1.86", "O -3.93 0.19 -3.15", "H -3.28 3.46 -1.46", "H 3.90 1.79 -0.66", "H 1.34 4.26 -0.84", "H 0.66 -3.19 -0.75", "Hf -2.70 1.76 -3.54", "Hf 2.90 -1.93 -3.55", "H -1.72 5.41 -0.68"]}, "run_times": ["the ground state of a slab in VASP, in PBEsol and then r²SCAN and then HSE06, with its answer to a field (153 atoms): 3,237 s on 16 vCPUs (Intel Xeon).", "a core hole of a slab in VASP, in PBEsol and then r²SCAN and then HSE06, 4 runs (153 atoms): 2,037 to 2,957 s each on 16 vCPUs (AMD EPYC, Intel Xeon)."]}